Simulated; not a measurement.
{"series": "added X (2.7 per nm², or 2/3 for each (1×1) cell of the unreconstructed face), on bare InP(110)", "what_changes": "the halogen X", "about": "These values are gathered from the members' own records, and the series may have further members that aren't given here. A pair of members is compared in the methods that have both. The methods disagree on it if two put it in opposite orders, each by more than any stated margin, and it's otherwise too close to tell if one is within that margin. Signs are counted likewise. A percentage is null where the mean size is within the margin. Agreement between methods doesn't show that they're right.", "quantities": [{"quantity": "the mean energy of 1/2 X₂(g) → X(surface), in eV", "methods_and_checks": ["r²SCAN+rVV10, on the lowest structures that a search on learned potentials and DFT's relaxations found. A mean or a change counts from the starting surface. RPBE, rev-vdW-DF2 and HSE06 are single points on the r²SCAN+rVV10 structures and lattice, and of those only rev-vdW-DF2 has dispersion. The cell keeps the untreated lattice, so a modified layer can be strained. Energies have no zero-point, thermal or spin–orbit terms, and none is a barrier. Against measurements, r²SCAN+rVV10 overbound atoms on metals by a mean 12% of their bonds (28% for halogens), where RPBE erred by 5%, and its shifts of levels were off by 38%. Both missed our marks. No binding energy was checked on a semiconductor."], "members": [{"member": "F", "note": "Back bonds broken in the cell: 4. Added atoms that lie beneath a neighbour: 1. Atoms other than H, N, O, S and halogens that lie over 1.2 Å from the starting places that they best match: 1 In (up to 3.4 Å; 1 lifted by over 1.5 Å, and at most 1.6) and 1 P (up to 3.1 Å). New bonds among the surface's own atoms: 2 P–P and 1 In–P.", "r²SCAN+rVV10": -3.48, "RPBE": -3.11, "rev-vdW-DF2": -3.29, "HSE06": -3.31}, {"member": "Cl", "note": "Back bonds broken in the cell: 4. Added atoms that lie beneath a neighbour: 0. Atoms other than H, N, O, S and halogens that lie over 1.2 Å from the starting places that they best match: 1 In (up to 3.5 Å; 1 lifted by over 1.5 Å, and at most 1.7) and 1 P (up to 3.1 Å). New bonds among the surface's own atoms: 2 P–P and 1 In–P.", "r²SCAN+rVV10": -2.06, "RPBE": -1.61, "rev-vdW-DF2": -1.88, "HSE06": -1.81}, {"member": "Br", "note": "Back bonds broken in the cell: 4. Added atoms that lie beneath a neighbour: 0. Atoms other than H, N, O, S and halogens that lie over 1.2 Å from the starting places that they best match: 1 In (up to 3.5 Å; 1 lifted by over 1.5 Å, and at most 1.7) and 1 P (up to 3.2 Å). New bonds among the surface's own atoms: 2 P–P and 1 In–P.", "r²SCAN+rVV10": -1.82, "RPBE": -1.33, "rev-vdW-DF2": -1.65, "HSE06": -1.56}, {"member": "I", "note": "Back bonds broken in the cell: 4. Added atoms that lie beneath a neighbour: 0. Atoms other than H, N, O, S and halogens that lie over 1.2 Å from the starting places that they best match: 1 In (up to 3.5 Å; 1 lifted by over 1.5 Å, and at most 1.8) and 1 P (up to 3.2 Å). New bonds among the surface's own atoms: 2 P–P and 1 In–P.", "r²SCAN+rVV10": -1.45, "RPBE": -0.92, "rev-vdW-DF2": -1.32, "HSE06": -1.17}], "agreement": {"margin": 0.03, "all methods": {"on_each_member's_sign": {"agree": 4, "disagree": 0}, "on_each_pair's_order": {"agree": 6, "disagree": 0}}, "RPBE against r²SCAN+rVV10": {"on_each_member's_sign": {"agree": 4, "disagree": 0}, "on_each_pair's_order": {"agree": 6, "disagree": 0}, "mean_difference": 0.46, "mean_absolute_difference_as_percent_of_the_mean_size": 20.9, "mean_absolute_difference_in_changes_between_members_as_percent_of_their_mean_size": 8.2}, "rev-vdW-DF2 against r²SCAN+rVV10": {"on_each_member's_sign": {"agree": 4, "disagree": 0}, "on_each_pair's_order": {"agree": 6, "disagree": 0}, "mean_difference": 0.168, "mean_absolute_difference_as_percent_of_the_mean_size": 7.6, "mean_absolute_difference_in_changes_between_members_as_percent_of_their_mean_size": 3.0}, "HSE06 against r²SCAN+rVV10": {"on_each_member's_sign": {"agree": 4, "disagree": 0}, "on_each_pair's_order": {"agree": 6, "disagree": 0}, "mean_difference": 0.24, "mean_absolute_difference_as_percent_of_the_mean_size": 10.9, "mean_absolute_difference_in_changes_between_members_as_percent_of_their_mean_size": 5.4}}}, {"quantity": "the rise of the vacuum level over the slab's inside, in eV", "methods_and_checks": ["r²SCAN+rVV10, on the lowest structures that a search on learned potentials and DFT's relaxations found. A mean or a change counts from the starting surface. RPBE, rev-vdW-DF2 and HSE06 are single points on the r²SCAN+rVV10 structures and lattice, and of those only rev-vdW-DF2 has dispersion. The cell keeps the untreated lattice, so a modified layer can be strained. Energies have no zero-point, thermal or spin–orbit terms, and none is a barrier. Against measurements, r²SCAN+rVV10 overbound atoms on metals by a mean 12% of their bonds (28% for halogens), where RPBE erred by 5%, and its shifts of levels were off by 38%. Both missed our marks. No binding energy was checked on a semiconductor. A rebuilt layer's shift of levels depends on the structure that its search ended in, which all the methods share. In 76 such layers a second search moved it by a mean 22% (0.24 eV) in r²SCAN+rVV10, and by up to 2 eV, with a change of sign. It moved 78 plain overlayers' shifts by a mean 4%, and seven of those by 0.05 to 0.5 eV."], "members": [{"member": "F", "r²SCAN+rVV10": 1.05, "RPBE": 1.03, "rev-vdW-DF2": 1.04, "HSE06": 1.11}, {"member": "Cl", "r²SCAN+rVV10": 1.01, "RPBE": 1.0, "rev-vdW-DF2": 0.98, "HSE06": 1.06}, {"member": "Br", "r²SCAN+rVV10": 0.89, "RPBE": 0.88, "rev-vdW-DF2": 0.85, "HSE06": 0.94}, {"member": "I", "r²SCAN+rVV10": 0.7, "RPBE": 0.69, "rev-vdW-DF2": 0.65, "HSE06": 0.76}], "agreement": {"margin": 0.03, "all methods": {"on_each_member's_sign": {"agree": 4, "disagree": 0}, "on_each_pair's_order": {"agree": 5, "disagree": 0, "too_close_to_tell": 1}}, "RPBE against r²SCAN+rVV10": {"on_each_member's_sign": {"agree": 4, "disagree": 0}, "on_each_pair's_order": {"agree": 5, "disagree": 0, "too_close_to_tell": 1}, "mean_difference": -0.0125, "mean_absolute_difference_as_percent_of_the_mean_size": 1.4, "mean_absolute_difference_in_changes_between_members_as_percent_of_their_mean_size": 2.6}, "rev-vdW-DF2 against r²SCAN+rVV10": {"on_each_member's_sign": {"agree": 4, "disagree": 0}, "on_each_pair's_order": {"agree": 6, "disagree": 0}, "mean_difference": -0.0325, "mean_absolute_difference_as_percent_of_the_mean_size": 3.6, "mean_absolute_difference_in_changes_between_members_as_percent_of_their_mean_size": 11.1}, "HSE06 against r²SCAN+rVV10": {"on_each_member's_sign": {"agree": 4, "disagree": 0}, "on_each_pair's_order": {"agree": 6, "disagree": 0}, "mean_difference": 0.055, "mean_absolute_difference_as_percent_of_the_mean_size": 6.0, "mean_absolute_difference_in_changes_between_members_as_percent_of_their_mean_size": 3.4}}}, {"quantity": "the energy to take off InX(g), in eV", "methods_and_checks": ["r²SCAN+rVV10. Each value is one local removal from the lowest structure that a search found, with ligands from within 5 Å. What stays behind was only relaxed, so a value is an upper bound, and can jump by several eV between members with the atom that was within reach and how well its hole heals. All the methods share those structures, so their agreement doesn't make such a jump a trend in etching. None has been checked against a measurement. RPBE, rev-vdW-DF2 and HSE06 are single points on the r²SCAN+rVV10 structures and lattice, and of those only rev-vdW-DF2 has dispersion. The cell keeps the untreated lattice, so a modified layer can be strained. Energies have no zero-point, thermal or spin–orbit terms, and none is a barrier."], "members": [{"member": "F", "note": "Bonds cut: 2 In–P and 1 In–F. It had 1 of its 1 ligand already.", "r²SCAN+rVV10": 2.85, "RPBE": 1.62, "rev-vdW-DF2": 2.15, "HSE06": 2.5}, {"member": "Cl", "note": "Bonds cut: 2 In–P and 1 In–Cl. It had 1 of its 1 ligand already.", "r²SCAN+rVV10": 2.67, "RPBE": 1.44, "rev-vdW-DF2": 2.06, "HSE06": 2.29}, {"member": "Br", "note": "Bonds cut: 2 In–P and 1 In–Br. It had 1 of its 1 ligand already. For this product no atom was tried with its neighbours' ligands, which could cost less.", "r²SCAN+rVV10": 2.67, "RPBE": 1.43, "rev-vdW-DF2": 2.07, "HSE06": 2.27}, {"member": "I", "note": "Bonds cut: 2 In–P and 1 In–I. It had 1 of its 1 ligand already.", "r²SCAN+rVV10": 2.72, "RPBE": 1.43, "rev-vdW-DF2": 2.15, "HSE06": 2.28}], "agreement": {"margin": 0.03, "all methods": {"on_each_member's_sign": {"agree": 4, "disagree": 0}, "on_each_pair's_order": {"agree": 2, "disagree": 0, "too_close_to_tell": 4}}, "RPBE against r²SCAN+rVV10": {"on_each_member's_sign": {"agree": 4, "disagree": 0}, "on_each_pair's_order": {"agree": 3, "disagree": 0, "too_close_to_tell": 3}, "mean_difference": -1.25, "mean_absolute_difference_as_percent_of_the_mean_size": 45.7, "mean_absolute_difference_in_changes_between_members_as_percent_of_their_mean_size": 32.2}, "rev-vdW-DF2 against r²SCAN+rVV10": {"on_each_member's_sign": {"agree": 4, "disagree": 0}, "on_each_pair's_order": {"agree": 4, "disagree": 0, "too_close_to_tell": 2}, "mean_difference": -0.62, "mean_absolute_difference_as_percent_of_the_mean_size": 22.7, "mean_absolute_difference_in_changes_between_members_as_percent_of_their_mean_size": 67.8}, "HSE06 against r²SCAN+rVV10": {"on_each_member's_sign": {"agree": 4, "disagree": 0}, "on_each_pair's_order": {"agree": 3, "disagree": 0, "too_close_to_tell": 3}, "mean_difference": -0.393, "mean_absolute_difference_as_percent_of_the_mean_size": 14.4, "mean_absolute_difference_in_changes_between_members_as_percent_of_their_mean_size": 49.2}}}, {"quantity": "the energy to take off InX₃(g), in eV", "methods_and_checks": ["r²SCAN+rVV10. Each value is one local removal from the lowest structure that a search found, with ligands from within 5 Å. What stays behind was only relaxed, so a value is an upper bound, and can jump by several eV between members with the atom that was within reach and how well its hole heals. All the methods share those structures, so their agreement doesn't make such a jump a trend in etching. None has been checked against a measurement. RPBE, rev-vdW-DF2 and HSE06 are single points on the r²SCAN+rVV10 structures and lattice, and of those only rev-vdW-DF2 has dispersion. The cell keeps the untreated lattice, so a modified layer can be strained. Energies have no zero-point, thermal or spin–orbit terms, and none is a barrier."], "members": [{"member": "F", "note": "Bonds cut: 2 In–P and 3 In–F. It had 2 of its 3 ligands, and took 1 from other atoms. With the rest in its lowest known form it would be 4.93 eV in r²SCAN+rVV10.", "r²SCAN+rVV10": 6.01, "RPBE": 4.31, "rev-vdW-DF2": 5.23, "HSE06": 5.42}, {"member": "Cl", "note": "Bonds cut: 2 In–P and 3 In–Cl. It had 2 of its 3 ligands, and took 1 from other atoms.", "r²SCAN+rVV10": 5.3, "RPBE": 3.32, "rev-vdW-DF2": 4.66, "HSE06": 4.51}, {"member": "Br", "note": "Bonds cut: 2 In–P and 3 In–Br. It had 2 of its 3 ligands, and took 1 from other atoms. With the rest in its lowest known form it would be 4.15 eV in r²SCAN+rVV10.", "r²SCAN+rVV10": 5.22, "RPBE": 3.08, "rev-vdW-DF2": 4.58, "HSE06": 4.35}, {"member": "I", "note": "Bonds cut: 2 In–P and 3 In–I. It had 2 of its 3 ligands, and took 1 from other atoms. With the rest in its lowest known form it would be 3.84 eV in r²SCAN+rVV10.", "r²SCAN+rVV10": 5.12, "RPBE": 2.74, "rev-vdW-DF2": 4.5, "HSE06": 4.13}], "agreement": {"margin": 0.03, "all methods": {"on_each_member's_sign": {"agree": 4, "disagree": 0}, "on_each_pair's_order": {"agree": 6, "disagree": 0}}, "RPBE against r²SCAN+rVV10": {"on_each_member's_sign": {"agree": 4, "disagree": 0}, "on_each_pair's_order": {"agree": 6, "disagree": 0}, "mean_difference": -2.05, "mean_absolute_difference_as_percent_of_the_mean_size": 37.9, "mean_absolute_difference_in_changes_between_members_as_percent_of_their_mean_size": 80.0}, "rev-vdW-DF2 against r²SCAN+rVV10": {"on_each_member's_sign": {"agree": 4, "disagree": 0}, "on_each_pair's_order": {"agree": 6, "disagree": 0}, "mean_difference": -0.67, "mean_absolute_difference_as_percent_of_the_mean_size": 12.4, "mean_absolute_difference_in_changes_between_members_as_percent_of_their_mean_size": 17.5}, "HSE06 against r²SCAN+rVV10": {"on_each_member's_sign": {"agree": 4, "disagree": 0}, "on_each_pair's_order": {"agree": 6, "disagree": 0}, "mean_difference": -0.81, "mean_absolute_difference_as_percent_of_the_mean_size": 15.0, "mean_absolute_difference_in_changes_between_members_as_percent_of_their_mean_size": 46.5}}}, {"quantity": "the energy to take off PX₃(g), in eV", "methods_and_checks": ["r²SCAN+rVV10. Each value is one local removal from the lowest structure that a search found, with ligands from within 5 Å. What stays behind was only relaxed, so a value is an upper bound, and can jump by several eV between members with the atom that was within reach and how well its hole heals. All the methods share those structures, so their agreement doesn't make such a jump a trend in etching. None has been checked against a measurement. RPBE, rev-vdW-DF2 and HSE06 are single points on the r²SCAN+rVV10 structures and lattice, and of those only rev-vdW-DF2 has dispersion. The cell keeps the untreated lattice, so a modified layer can be strained. Energies have no zero-point, thermal or spin–orbit terms, and none is a barrier."], "members": [{"member": "F", "note": "Bonds cut: 2 P–P, 1 In–P and 5 In–F. It had none of its 3 ligands, and took 3 from other atoms.", "r²SCAN+rVV10": 1.53, "RPBE": 0.72, "rev-vdW-DF2": 1.1, "HSE06": 0.95}, {"member": "Cl", "note": "Bonds cut: 2 P–P, 1 In–P and 4 In–Cl. It had none of its 3 ligands, and took 3 from other atoms.", "r²SCAN+rVV10": 4.35, "RPBE": 2.78, "rev-vdW-DF2": 3.61, "HSE06": 3.66}, {"member": "Br", "note": "Bonds cut: 2 P–P, 1 In–P and 4 In–Br. It had none of its 3 ligands, and took 3 from other atoms.", "r²SCAN+rVV10": 4.75, "RPBE": 3.02, "rev-vdW-DF2": 3.98, "HSE06": 4.03}, {"member": "I", "note": "Bonds cut: 2 P–P, 1 In–P and 4 In–I. It had none of its 3 ligands, and took 3 from other atoms.", "r²SCAN+rVV10": 4.93, "RPBE": 3.02, "rev-vdW-DF2": 4.18, "HSE06": 4.14}], "agreement": {"margin": 0.03, "all methods": {"on_each_member's_sign": {"agree": 4, "disagree": 0}, "on_each_pair's_order": {"agree": 5, "disagree": 0, "too_close_to_tell": 1}}, "RPBE against r²SCAN+rVV10": {"on_each_member's_sign": {"agree": 4, "disagree": 0}, "on_each_pair's_order": {"agree": 5, "disagree": 0, "too_close_to_tell": 1}, "mean_difference": -1.5, "mean_absolute_difference_as_percent_of_the_mean_size": 38.7, "mean_absolute_difference_in_changes_between_members_as_percent_of_their_mean_size": 32.6}, "rev-vdW-DF2 against r²SCAN+rVV10": {"on_each_member's_sign": {"agree": 4, "disagree": 0}, "on_each_pair's_order": {"agree": 6, "disagree": 0}, "mean_difference": -0.672, "mean_absolute_difference_as_percent_of_the_mean_size": 17.3, "mean_absolute_difference_in_changes_between_members_as_percent_of_their_mean_size": 9.7}, "HSE06 against r²SCAN+rVV10": {"on_each_member's_sign": {"agree": 4, "disagree": 0}, "on_each_pair's_order": {"agree": 6, "disagree": 0}, "mean_difference": -0.695, "mean_absolute_difference_as_percent_of_the_mean_size": 17.9, "mean_absolute_difference_in_changes_between_members_as_percent_of_their_mean_size": 6.2}}}]}